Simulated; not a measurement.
{"formula": "KHf2S4", "space_group": "P2/m", "property": "electric field gradients and quadrupole couplings", "method": {"name": "r²SCAN+rVV10", "program": "dft", "known_error": "In our tests on 74 crystals, 83 quadrupole couplings of various elements lay typically 10% from the measured ones, and within 25% four times in five, though small ones can be far off."}, "notes": ["The gradients are for atoms at rest. Vzz is the tensor's principal value of largest size. A coupling is the size of eQVzz/h, for the isotope's tabulated quadrupole moment Q (Stone, IAEA, INDC(NDS)-0833, 2021). A site's number counts its element's sites in the structure's order.", "Spin–orbit coupling is left out, which can move the gradients at and beside Hf. In our tests it moved some heavy elements' by next to nothing, and Bi's in Bi₂Se₃ by over half."], "caution": "Some of these results are doubtful; see the notes after them.", "structure": {"cell": {"a": 6.224, "b": 3.64, "c": 7.878, "beta": 105.61}, "sites": [["K", "1a", 0, 0, 0], ["Hf", "1f", 0, 0.5, 0.5], ["Hf", "1g", 0.5, 0, 0.5], ["S", "2m", 0.2336, 0, 0.6945], ["S", "2n", 0.2694, 0.5, 0.3043]], "relaxed_in": "r²SCAN+rVV10", "starting_structure": "a calculated one, made by putting other elements into a structure from the Materials Project or the Crystallography Open Database and relaxing it with the learned potential PET-OMat"}, "values": {"sites": {"K": {"Vzz_1e21_V_per_m2": -2.11, "asymmetry": 0.81, "Vzz_axis": "at 41° to its shortest bond (to S)", "isotope": "39K", "quadrupole_coupling_size_MHz": 3.08, "highest_NQR_line_MHz": 1.7}, "Hf1": {"Vzz_1e21_V_per_m2": -4.55, "asymmetry": 0.12, "isotope": "177Hf", "quadrupole_coupling_size_MHz": 371, "highest_NQR_line_MHz": 79.3}, "Hf2": {"Vzz_1e21_V_per_m2": -6.43, "asymmetry": 0.19, "isotope": "177Hf", "quadrupole_coupling_size_MHz": 524, "highest_NQR_line_MHz": 112}, "S1": {"Vzz_1e21_V_per_m2": 0.43, "asymmetry": 0.93, "isotope": "33S", "quadrupole_coupling_size_MHz": 0.723, "highest_NQR_line_MHz": 0.41}, "S2": {"Vzz_1e21_V_per_m2": -0.39, "asymmetry": 0.79, "isotope": "33S", "quadrupole_coupling_size_MHz": 0.659, "highest_NQR_line_MHz": 0.362}}}, "ground_state": {"method": "r²SCAN+rVV10", "program": "dft", "energy_above_hull_meV_per_atom": 0, "magnetic_order": "none"}, "notes_on_the_results": {"notes": ["At Hf1, Hf2, S1 and S2, a coarser mesh of k-points may change the gradient by up to a quarter, or by 0.04 × 10²¹ V/m² where it is small.", "Where the asymmetry is near 1, Vzz's sign and axis say little."]}, "run_times": {"this_property": ["r²SCAN+rVV10 single point with electric field gradients, 2 runs (7 atoms): 20 s (1,120 k-points) and 51 s (2,310 k-points) on 16 vCPUs (Intel Xeon)."]}}